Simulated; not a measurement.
{"formula": "LiB5O7(OH)2", "space_group": "P2_1/c", "property": "orbital make-up of the electronic states", "method": {"name": "r²SCAN, with Löwdin's projections of the states", "program": "our DFT code", "known_error": "In our tests on 61 crystals, our DFT code and VASP agreed within 0.05 eV on a centre and 1 point on a share nine times in ten, but another choice of orbitals often changes a share by 10 to 60% of itself, and typically moves a centre by 0.1 eV, or by 0.3 for an early metal's d and 0.7 for a metal's p."}, "notes": ["Our DFT code projects the states on free atoms' orbitals, made orthogonal by Löwdin's method, and our own script averages over energy, so counts and shares are approximate.", "A shell's centre is the mean energy of the middle 80% of its filled states, over all its element's atoms, and its marks are the means around their 10% and 90% points. Its count includes its share of the bonds, so a formally empty shell has one too.", "What a shell has below the lowest energy that is counted, as in the 2s bands of N, O and F, is left out, so its count can be short.", "Energies are from the valence-band top, and states are counted down to −12 eV. A shell may have gaps between its marks, so its centre is a mean and needn't be a level. Weight in a distant band can pull a mark far out, and the centre too.", "The shares of the highest filled and the lowest empty state are means over any states that are degenerate with them. Those within 0.3 eV can differ, since a flatter band nearby can outweigh that state.", "The remaining notes are on the crystal's structure and ground state.", "The gap in r²SCAN is typically 20 to 30% too narrow, by our tests."], "caution": "Some of these results are doubtful; see the notes after them.", "values": {"filled_shells": {"H 1s": {"electrons_per_atom": 0.4, "centre_eV": -6.37, "lower_mark_eV": -8.0, "upper_mark_eV": -3.5}, "B 2p": {"electrons_per_atom": 1.1, "centre_eV": -4.57, "lower_mark_eV": -7.1, "upper_mark_eV": -2.0}, "O 2p": {"electrons_per_atom": 4.9, "centre_eV": -2.85, "lower_mark_eV": -7.2, "upper_mark_eV": -0.5}}, "shares_within_0.3_eV_of_the_valence_band_top_percent": {"O 2p": 97, "B 2p": 2, "the rest": 1}, "shares_within_0.3_eV_of_the_conduction_band_bottom_percent": {"H 1s": 7, "B 2p": 3, "O 2p": 2, "the rest": 88}, "shares_of_the_highest_filled_state_percent": {"O 2p": 98, "B 2p": 1, "the rest": 1}, "shares_of_the_lowest_empty_state_percent": {"H 1s": 7, "B 2p": 1, "O 2p": 1, "the rest": 91}}, "structure": {"cell": {"a": 5.507, "b": 9.065, "c": 13.578, "beta": 91.92}, "sites": [["Li", "4e", 0.0255, 0.0913, 0.1977], ["H", "4e", 0.1598, 0.7403, 0.9225], ["H", "4e", 0.3802, -0.003, 0.0819], ["B", "4e", 0.0153, 0.1674, 0.3991], ["B", "4e", 0.2204, 0.1394, 0.9905], ["B", "4e", 0.265, 0.0379, 0.657], ["B", "4e", 0.3157, 0.1761, 0.8144], ["B", "4e", 0.4015, 0.7011, 0.8192], ["O", "4e", 0.0397, 0.2443, 0.9822], ["O", "4e", 0.149, 0.1948, 0.3192], ["O", "4e", 0.1479, 0.5565, 0.0935], ["O", "4e", 0.1948, 0.0616, 0.7511], ["O", "4e", 0.2003, 0.7328, 0.3553], ["O", "4e", 0.2419, 0.0665, 0.0791], ["O", "4e", 0.3622, 0.1109, 0.9133], ["O", "4e", 0.459, 0.112, 0.6194], ["O", "4e", 0.4565, 0.7237, 0.7242]], "relaxed_in": "r²SCAN", "starting_structure": "a measured one from the Crystallography Open Database"}, "ground_state": {"method": "r²SCAN", "program": "our DFT code", "energy_above_hull_meV_per_atom": 0, "magnetic_order": "none"}, "notes_on_the_results": {"notes": ["The rest of the states lies in shells that aren't named, such as most elements' outer s, or in no orbital, as between the atoms. At the conduction-band bottom it is so large that the named shells are a poor description. Most metals' empty p shells aren't projected on, so their neighbours' counts and shares take in part of that weight."]}, "run_times": {"this_property": ["Our DFT code, r²SCAN single point with density of states (68 atoms, 45 k-points, 240-point k-mesh for the density of states): 2.3 min on 16 vCPUs (AMD EPYC)."]}}